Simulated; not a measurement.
{"formula": "Mn2ScInO6", "space_group": "R3", "property": "relaxed structure and formation energy", "method": {"name": "r²SCAN+U (U = 1.7 eV on Mn)", "program": "dft", "known_error": "On oxides and halides with a U in our tests, it missed measured formation enthalpies by 0.03 eV per atom and volumes by 1% on average. Its competing phases and elements may have used one too. Put on one zero, their energies agreed within 0.13 meV per atom in nine of ten, but about one magnetic run in fifty ended in another state."}, "notes": ["A learned potential took the relaxation's first steps, and DFT finished it. No distortion of lower symmetry was looked for, except any that an order of spins or orbitals brings, so the crystal may be unstable against one.", "The hull is built from a list of measured and predicted phases of these elements, in the same method. Most of those were relaxed by a learned potential and then loosely by DFT, which in a few left the potential's cell as it was.", "The energies of the metals with a U, and of O₂, F₂ and Cl₂, each have a shift that is fitted to measured formation enthalpies.", "A label such as Mn1 counts that element's sites, in the structure's order.", "Our list of phases has no other structure of this formula, so none was compared.", "In our tests on oxides, the gap in r²SCAN with a U missed measured ones by 0.5 eV on average, and was about as often too wide as too narrow.", "r²SCAN+U can choose the wrong magnetic order, or give one to a crystal that really has none."], "structure": {"cell": {"a": 5.246, "c": 14.067}, "sites": [["Mn", "3a", 0, 0, 0], ["Mn", "3a", 0, 0, 0.4871], ["Sc", "3a", 0, 0, 0.6983], ["In", "3a", 0, 0, 0.2081], ["O", "9b", 0.0086, 0.2935, 0.0876], ["O", "9b", 0.0046, 0.6251, 0.2627]], "relaxed_in": "r²SCAN+U (U = 1.7 eV on Mn)", "before_relaxation": {"source": "a calculated one from the Alexandria database", "space_group": "R3", "cell": {"a": 5.311, "c": 14.265}, "sites": [["Mn", "3a", 0, 0, 0], ["Mn", "3a", 0, 0, 0.4886], ["Sc", "3a", 0, 0, 0.6989], ["In", "3a", 0, 0, 0.2079], ["O", "9b", 0.0078, 0.2954, 0.0883], ["O", "9b", 0.009, 0.6275, 0.2627]]}}, "values": {"formation_energy_eV_per_atom": -2.429, "energy_above_hull_meV_per_atom": 59, "band_gap_eV": 0.74, "gap_is_direct": false, "least_direct_gap_eV": 0.89, "density_g_per_cm3": 5.43, "volume_Å3_per_atom": 11.17, "magnetic_order": "ferromagnetic", "kind_of_order_is_decided_in_this_method": true, "net_moment_μB_per_formula_unit": 8.0, "dimensions_of_bonding": 3, "is_polar": true, "nearest_neighbours_Å": {"Mn–O": 1.94, "Sc–O": 2.06, "In–O": 2.12}, "neighbours": {"Mn1": "6 O (3 at 1.94 and 3 at 1.96 Å) [MnO₆ octahedron, angles 84 to 96°]", "Mn2": "6 O (3 at 2.06 and 3 at 2.23 Å) [MnO₆ octahedron, angles 78 to 101°]", "Sc": "6 O (3 at 2.06 and 3 at 2.17 Å) [ScO₆ octahedron, angles 78 to 106°]", "In": "6 O (3 at 2.12 and 3 at 2.27 Å) [InO₆ octahedron, angles 71 to 108°]", "O1": "2 Mn at 1.96 and 2.06 Å, 1 Sc at 2.06 Å and 1 In at 2.27 Å", "O2": "2 Mn at 1.94 and 2.23 Å, 1 In at 2.12 Å and 1 Sc at 2.17 Å"}, "shortest_distances_of_other_pairs_Å": {"Mn–In": 2.93, "Mn–Sc": 2.97, "Mn–Mn": 3.72, "Sc–In": 3.75}, "lowest_mixture_of_other_formulas": [{"formula": "MnScO3", "space_group": "P6_3cm", "share_of_atoms": 0.5, "formation_energy_eV_per_atom": -2.998, "structure_is_from": "the Materials Project"}, {"formula": "In2O3", "space_group": "Ia-3", "share_of_atoms": 0.25, "formation_energy_eV_per_atom": -1.94, "structure_is_from": "the Materials Project"}, {"formula": "Mn2O3", "space_group": "Pbca", "share_of_atoms": 0.25, "formation_energy_eV_per_atom": -2.018, "structure_is_from": "the Materials Project"}], "energy_above_that_mixture_meV_per_atom": 59}, "notes_on_the_results": {"notes": ["Through its 6 O, Mn1 shares a face with 1 In, edges with 3 Sc, and corners with 6 Mn (Mn–O–Mn 136 to 142°) and 3 In. Through its 6 O, Mn2 shares a face with 1 Sc, edges with 3 In, and corners with 6 Mn (Mn–O–Mn 136 to 142°) and 3 Sc. Through its 6 O, Sc shares a face with 1 Mn, edges with 3 Mn, and corners with 3 Mn and 6 In. Through its 6 O, In shares a face with 1 Mn, edges with 3 Mn, and corners with 3 Mn and 6 Sc.", "The formation energy is relative to Mn's fitted energy, hcp Sc (ferromagnetic in r²SCAN, unlike the real metal; the moments lower that metal by about 40 meV per Sc atom), tetragonal In and O₂'s fitted energy.", "Occupations of the d shells' natural orbitals, out of 1 for each spin, with U = 1.7 eV on Mn: Mn1, majority 0.99 × 3, 0.58 × 2 and minority 0.27 × 2, 0.10 × 3; Mn2, majority 0.99 × 3, 0.94 × 2 and minority 0.11 × 2, 0.04, 0.03 × 2.", "The band gap is indirect, from the zone-boundary point k = (0.5, 0, 0.5) to a point near k = (0.38, −0.29, 0.89). Both edges of the gap belong to the majority spin. The least direct gap within one spin lies at the zone-boundary point k = (0.5, 0, 0.5). Here k is in the reciprocal axes of the conventional cell."]}, "run_times": {"relaxation_and_ground_state": ["The learned potential PET-OMat, first guess at the structure, which DFT may not use (10 atoms): 11 s on 4 vCPUs (AMD EPYC).", "r²SCAN+U single point, 6 runs (10 atoms, spin-polarised): from 14 s (98 k-points) to 26 s (7×7×7 k-mesh) on 4 vCPUs (AMD EPYC), summing to 1.8 min.", "r²SCAN+U single point, 10 runs (spin-polarised): from 9 s (20 atoms, 98 k-points, light settings) to 81 s (40 atoms, 64 k-points, light settings) on 16 vCPUs (AMD EPYC), summing to 4.3 min.", "r²SCAN+U relaxation, 3 runs (spin-polarised): from 14 s (10 atoms, 196 k-points, 6 steps) to 25 s (20 atoms, 48 k-points, 7 steps) on 16 vCPUs (AMD EPYC), summing to 54 s.", "r²SCAN+U single point with band energies, 3 runs (10 atoms, 432 k-points, spin-polarised): from 14 s (bands at 15 k-points) to 23 s (bands at 175 k-points) on 16 vCPUs (AMD EPYC), summing to 54 s.", "Together these used 1.8 vCPU-hours."]}}